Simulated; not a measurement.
{"formula": "RbTlPuSe3", "space_group": "P2_1/m", "property": "magnetic ground state among collinear orders", "method": {"name": "r²SCAN+rVV10", "program": "dft", "known_error": "On compounds of Ce, Yb and the actinides in our tests, it told rightly whether a magnet has a net moment or is an antiferromagnet in 29 of 41, and gave moments to 30 of 43 that have no magnetic order."}, "notes": ["The moments are spins alone, and a site's is that within a sphere whose radius is about 0.4 of its atom's shortest bond.", "A label such as Se1 counts that element's sites, in the structure's order.", "The values with spin–orbit coupling rest on a further run, with no atom moved and the spins started along c. All the others leave it out. A small change in an actinide's spin doesn't show that the coupling matters little.", "A partly filled 5f shell has several states in r²SCAN, and a calculation can end in one that is up to 0.1 eV per atom above the lowest, with another gap and another ranking of the magnetic orders.", "The moments on plutonium are the spins alone, without the orbital moment, which opposes the spin and is usually as large or larger. The real moments on plutonium, and their order, may be quite different, or they may vanish. With five 5f electrons plutonium's real moment is about 1 μB at most, and with six it is zero, so a larger spin here doesn't mean a larger real moment.", "r²SCAN puts the filled 5f levels of plutonium too high and the empty ones too low, so the real gap may be much wider than r²SCAN's."], "caution": "Some of these results are doubtful; see the notes after them.", "structure": {"cell": {"a": 8.485, "b": 4.304, "c": 10.441, "beta": 95.08}, "sites": [["Rb", "2e", 0.0901, 0.25, 0.1802], ["Tl", "2e", 0.7542, 0.25, 0.5052], ["Pu", "2e", 0.4125, 0.25, 0.8315], ["Se", "2e", 0.1392, 0.25, 0.6763], ["Se", "2e", 0.4708, 0.25, 0.3072], ["Se", "2e", 0.6968, 0.25, 0.0105]], "relaxed_in": "r²SCAN+rVV10", "starting_structure": "a calculated one from the Alexandria database"}, "values": {"magnetic_order": "antiferromagnetic", "kind_of_order_is_decided_in_this_method": true, "net_moment_μB_per_formula_unit": 0.0, "site_moments_μB": {"Pu": [4.22, -4.22], "Se1": [0.12, -0.12], "Se2": [0.12, -0.12], "Se3": [0.13, -0.13]}, "with_spin_orbit": {"sizes_of_spin_moments_μB": {"Pu": 4.0}}, "without_it_on_the_same_k_points": {"sizes_of_spin_moments_μB": {"Pu": 4.22}}, "list_of_orders": [{"order": "the ground state's order (spins opposed in none of the Pu–Pu pairs at 4.28 Å, all at 7.52 Å and all at 8.39 Å)", "energy_meV_per_magnetic_atom": -3.8}, {"order": "spins opposed in none of the Pu–Pu pairs at 4.28 Å, all at 7.52 Å and none at 8.39 Å", "energy_meV_per_magnetic_atom": -2.4}, {"order": "spins opposed in none of the Pu–Pu pairs at 4.28 Å, none at 7.52 Å and all at 8.39 Å", "energy_meV_per_magnetic_atom": -1.3}, {"order": "parallel spins", "energy_meV_per_magnetic_atom": 0}, {"order": "spins opposed in all of the Pu–Pu pairs at 4.28 Å, all at 7.52 Å and none at 8.39 Å", "energy_meV_per_magnetic_atom": 16.0}]}, "ground_state": {"method": "r²SCAN+rVV10", "program": "dft", "energy_above_hull_meV_per_atom": 31}, "notes_on_the_results": {"notes": ["By their coarse meshes of k-points, the list's energies can be several meV off.", "Spins are parallel out to 7.44 Å, and opposed in all of the Pu–Pu pairs at 7.52 Å and in all at 8.39 Å. The spins form (101) layers 3.1 to 3.2 Å apart, two up and two down.", "This is the lowest state found from nine collinear starts. The list's distances and energies, per Pu, are from rougher runs with fewer k-points, on the structure relaxed from parallel spins. With the full k-points, and relaxed only where that promised a gain, this state lies 3.9 meV per Pu below parallel spins. Relaxing this order promised next to no gain, so its structure is the one to which the parallel start relaxed. The list leaves out further states, from +8.2 up.", "The ground state's band edges weren't searched for again with spin–orbit coupling, so its gap with that may be too wide."]}}